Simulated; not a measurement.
{"formula": "GdCu2ScO2Se2", "space_group": "P4mm", "property": "electric field gradients and quadrupole couplings", "method": {"name": "r²SCAN", "program": "dft", "known_error": "In our tests on 74 crystals, none a known magnet or with a U, 83 quadrupole couplings lay typically 10% from the measured ones, but small ones can be far off, and in four salts with nearly degenerate d orbitals Fe's Mössbauer splittings were mostly 1.6 to 3 times too large."}, "notes": ["The gradients are for atoms at rest. Vzz is the tensor's principal value of largest size. A coupling is the size of eQVzz/h, for the isotope's tabulated quadrupole moment Q (Stone, IAEA, INDC(NDS)-0833, 2021). A site's number counts its element's sites in the structure's order.", "Spin–orbit coupling is left out, which can move the gradients at and beside Gd. In our tests it moved some heavy elements' by next to nothing, and Bi's in Bi₂Se₃ by over half.", "The gradient at Gd is less sure than the known error says: in our tests on three metals, Gd's was 0.4 to 1.6 times the measured one.", "The gradients are those of the magnetic state, whose order, uneven filling of the orbitals or slight distortion can give a site a gradient or an asymmetry that the structure's symmetry forbids. Where it makes a site's atoms differ, the largest is given. An NQR line leaves out the hyperfine field of that order, which would split it.", "The remaining notes are on the crystal's structure and ground state.", "The gap in r²SCAN is typically 20 to 30% too narrow, by our tests.", "r²SCAN can choose the wrong magnetic order, or give one to a crystal that really has none."], "structure": {"cell": {"a": 3.797, "c": 8.742}, "sites": [["Gd", "1a", 0, 0, 0], ["Cu", "2c", 0.5, 0, 0.3726], ["Sc", "1b", 0.5, 0.5, 0.754], ["O", "2c", 0.5, 0, 0.8573], ["Se", "1a", 0, 0, 0.554], ["Se", "1b", 0.5, 0.5, 0.1822]], "relaxed_in": "r²SCAN", "starting_structure": "a calculated one from the Open Quantum Materials Database"}, "values": {"sites": {"Gd": {"Vzz_1e21_V_per_m2": 7.84, "asymmetry": 0.0, "isotope": "155Gd", "quadrupole_coupling_size_MHz": 241, "highest_NQR_line_MHz": 120}, "Cu": {"Vzz_1e21_V_per_m2": 1.41, "asymmetry": 0.19, "Vzz_axis": "at right angles to c", "isotope": "63Cu", "quadrupole_coupling_size_MHz": 7.49, "highest_NQR_line_MHz": 3.77}, "Sc": {"Vzz_1e21_V_per_m2": 5.94, "asymmetry": 0.0, "isotope": "45Sc", "quadrupole_coupling_size_MHz": 31.6, "highest_NQR_line_MHz": 6.77}, "O": {"Vzz_1e21_V_per_m2": -2.04, "asymmetry": 0.44, "isotope": "17O", "quadrupole_coupling_size_MHz": 1.26, "highest_NQR_line_MHz": 0.366}, "Se1": {"Vzz_1e21_V_per_m2": 3.97, "asymmetry": 0.0}, "Se2": {"Vzz_1e21_V_per_m2": 5.98, "asymmetry": 0.0}}}, "ground_state": {"method": "r²SCAN", "program": "dft", "energy_above_hull_meV_per_atom": 57, "magnetic_order": "antiferromagnetic"}, "notes_on_the_results": {"notes": ["By Löwdin's projections, Cu's d orbitals hold 9.84 electrons, and dxy + dx²−y² − (dxz + dyz)/2 − dz² is −0.01, with z along the axis of Vzz. These counts move charge from anions to cations, so they compare only between sites with like neighbours, and to about 0.03 electron. A positive imbalance makes Vzz more positive, but uneven p orbitals, which aren't counted, often outweigh it."]}, "run_times": {"this_property": ["r²SCAN single point with electric field gradients (16 atoms, 150 k-points, spin-polarised): 1.9 min on 4 vCPUs (Intel Xeon).", "r²SCAN single point (16 atoms, 150 k-points, spin-polarised): 91 s on 4 vCPUs (Intel Xeon).", "Together these used 14 vCPU-minutes."]}}